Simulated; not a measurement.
{"formula": "KNpH2Br8", "space_group": "P-1", "property": "Bader charges", "method": {"name": "r²SCAN+rVV10, with Bader's analysis of the density", "program": "our DFT code", "known_error": "In our tests on over 100 crystals, our DFT code's and VASP's mean charges of an element differed by 0.01 e in the median, and by about 0.3 e at most, in perchlorates, where our DFT code's match a calculation with all the electrons."}, "notes": ["Sites are numbered by element in the order of the structure's list, and are given only where an element's atoms differ by 0.05 e or more.", "A Bader charge is not an oxidation state: in a salt it's usually smaller, and in an alloy it also counts how the atoms share the space.", "Our own script averages the atoms' charges, and gives any maximum of the density on a bond between two like atoms of a non-metal or metalloid to those atoms.", "The values leave out spin–orbit coupling.", "The remaining notes are on the crystal's structure and ground state.", "A partly filled 5f shell has several states in r²SCAN, and a calculation can end in one that is up to 0.1 eV per atom above the lowest, with another gap and another ranking of the magnetic orders.", "The ground state's moments on neptunium are the spins alone, without the orbital moments that spin–orbit coupling brings. The real moments on neptunium, and their order, may be quite different, or they may vanish.", "r²SCAN puts the filled 5f levels of neptunium too high and the empty ones too low, so the real gap may be much wider than r²SCAN's, as it was by 1.5 to 2 eV in our tests of three dioxides.", "With spin–orbit coupling a gap in r²SCAN+rVV10 is usually too narrow, so it needn't be nearer the real one than the gap without.", "r²SCAN+rVV10 can choose the wrong magnetic order, or give one to a crystal that really has none."], "caution": "The crystal's structure or ground state is in some doubt; see the notes after the results.", "structure": {"cell": {"a": 6.666, "b": 7.026, "c": 9.163, "alpha": 113.66, "beta": 94.06, "gamma": 102.55}, "sites": [["K", "1a", 0, 0, 0], ["Np", "1b", 0, 0, 0.5], ["H", "2i", 0.4594, 0.536, 0.8018], ["Br", "2i", 0.0624, 0.7158, 0.2166], ["Br", "2i", 0.1442, 0.787, 0.651], ["Br", "2i", 0.3849, 0.2535, 0.5463], ["Br", "2i", 0.5077, 0.7322, 0.9509]], "relaxed_in": "r²SCAN+rVV10", "starting_structure": "a calculated one from the Alexandria database"}, "values": {"mean_charges_e": {"K": 0.87, "Np": 2.14, "H": 0.2, "Br": -0.43}, "charges_of_unlike_sites_e": {"Br1": -0.52, "Br2": -0.49, "Br3": -0.46, "Br4": -0.24}, "mean_basin_volumes_Å3": {"K": 23.2, "Np": 18.3, "H": 5.2, "Br": 39.7}}, "ground_state": {"method": "r²SCAN+rVV10", "program": "our DFT code", "energy_above_hull_meV_per_atom": 41, "magnetic_order": "ferrimagnetic"}, "notes_on_the_results": {"notes": ["The basins leave out 2% of the cell, where the density is under 0.001 electrons per bohr³.", "The remaining notes are on the crystal's structure and ground state.", "Its opposed Np moments are equal, as in an antiferromagnet, and it counts as ferrimagnetic only because the cell that was calculated lacks the symmetry that relates their sites in the structure that is given.", "In its magnetic order, a distortion shifts atoms by up to 0.02 Å, which is averaged out in the structure that is given."]}, "run_times": {"this_property": ["Our DFT code, r²SCAN+rVV10 single point with Bader charges (24 atoms, 60 k-points, spin-polarised): 4.7 min on 16 vCPUs (Intel Xeon)."]}}